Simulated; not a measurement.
{"formula": "Bi2S6O21", "space_group": "P-1", "property": "orbital make-up of the electronic states", "method": {"name": "r²SCAN, with Löwdin's projections of the states", "program": "our DFT code", "known_error": "In our tests on 61 crystals, our DFT code and VASP agreed within 0.05 eV on a centre and 1 point on a share nine times in ten, but another choice of orbitals often changes a share by 10 to 60% of itself, and typically moves a centre by 0.1 eV, or by 0.3 for an early metal's d and 0.7 for a metal's p."}, "notes": ["Our DFT code projects the states on free atoms' orbitals, made orthogonal by Löwdin's method, and our own script averages over energy, so counts and shares are approximate.", "A shell's centre is the mean energy of the middle 80% of its filled states, over all its element's atoms, and its marks are the means around their 10% and 90% points. Its count includes its share of the bonds, so a formally empty shell has one too.", "Energies are from the valence-band top, and states are counted down to −12 eV, or −17 for Bi 6s. A shell may have gaps between its marks, so its centre is a mean and needn't be a level. Weight in a distant band can pull a mark far out, and the centre too.", "The shares of the highest filled and the lowest empty state are means over any states that are degenerate with them. Those within 0.3 eV can differ, since a flatter band nearby can outweigh that state.", "The rest of the states lies in shells that aren't named, such as most elements' outer s, or in no orbital, as between the atoms.", "These states are calculated without spin–orbit coupling, which would split Bi 6p.", "The remaining notes are on the crystal's structure and ground state.", "With spin–orbit coupling a gap in r²SCAN is usually too narrow, so it needn't be nearer the real one than the gap without."], "caution": "Some of these results are doubtful; see the notes after them.", "structure": {"cell": {"a": 6.623, "b": 10.239, "c": 11.662, "alpha": 90.78, "beta": 96.42, "gamma": 94.46}, "sites": [["Bi", "2i", 0.0821, 0.0926, 0.2639], ["Bi", "2i", 0.3326, 0.4138, 0.7196], ["S", "2i", 0.0811, 0.8112, 0.4512], ["S", "2i", 0.1413, 0.445, 0.2375], ["S", "2i", 0.172, 0.1672, 0.9296], ["S", "2i", 0.2024, 0.6686, 0.9063], ["S", "2i", 0.4268, 0.0694, 0.7732], ["S", "2i", 0.4587, 0.7022, 0.5398], ["O", "2i", 0.0028, 0.9105, 0.1305], ["O", "2i", 0.0054, 0.5088, 0.6904], ["O", "2i", 0.0236, 0.422, 0.1108], ["O", "2i", 0.0314, 0.8035, 0.569], ["O", "2i", 0.0747, 0.2476, 0.6344], ["O", "2i", 0.16, 0.9409, 0.42], ["O", "2i", 0.1761, 0.7762, 0.8259], ["O", "2i", 0.1833, 0.1665, 0.0529], ["O", "2i", 0.2061, 0.2969, 0.8826], ["O", "2i", 0.2148, 0.3203, 0.2733], ["O", "2i", 0.2257, 0.703, 0.0253], ["O", "2i", 0.2433, 0.0081, 0.7069], ["O", "2i", 0.2609, 0.7162, 0.442], ["O", "2i", 0.3059, 0.5424, 0.2217], ["O", "2i", 0.3455, 0.5789, 0.8708], ["O", "2i", 0.3702, 0.088, 0.9048], ["O", "2i", 0.3737, 0.6258, 0.6294], ["O", "2i", 0.4087, 0.0142, 0.2096], ["O", "2i", 0.4178, 0.3733, 0.5282], ["O", "2i", 0.4576, 0.1683, 0.426], ["O", "2i", 0.4846, 0.1992, 0.7338]], "relaxed_in": "r²SCAN", "starting_structure": "a calculated one from the Materials Project"}, "values": {"filled_shells": {"Bi 6s": {"electrons_per_atom": 1.9, "centre_eV": -7.88, "lower_mark_eV": -11.1, "upper_mark_eV": -1.7}, "Bi 6p": {"electrons_per_atom": 1.1, "centre_eV": -5.91, "lower_mark_eV": -8.7, "upper_mark_eV": -1.7}, "S 3p": {"electrons_per_atom": 1.3, "centre_eV": -6.39, "lower_mark_eV": -10.7, "upper_mark_eV": -3.1}, "O 2p": {"electrons_per_atom": 4.8, "centre_eV": -2.97, "lower_mark_eV": -7.4, "upper_mark_eV": -0.5}}, "shares_within_0.3_eV_of_the_valence_band_top_percent": {"O 2p": 97, "Bi 6s": 2, "the rest": 1}, "shares_within_0.3_eV_of_the_conduction_band_bottom_percent": {"Bi 6p": 65, "O 2p": 9, "S 3p": 6, "the rest": 20}, "shares_of_the_highest_filled_state_percent": {"O 2p": 94, "Bi 6s": 4, "the rest": 1}, "shares_of_the_lowest_empty_state_percent": {"Bi 6p": 64, "O 2p": 10, "S 3p": 5, "the rest": 21}}, "ground_state": {"method": "r²SCAN", "program": "our DFT code", "energy_above_hull_meV_per_atom": 0, "magnetic_order": "none"}, "notes_on_the_results": {"notes": ["What a shell has below the lowest energy that is counted, as in the 2s bands of N, O and F, is left out, so its count can be short. That limit may run through a band here, so the marks and centres of S 3p may depend on it.", "The remaining notes are on the crystal's structure and ground state.", "The ground state's band edges weren't searched for again with spin–orbit coupling, so its gap with that may be too wide.", "Without spin–orbit coupling, a wide gap in r²SCAN of an oxide of Bi is typically within about 10% of the measured edge of absorption."]}, "run_times": {"this_property": ["Our DFT code, r²SCAN single point with density of states (58 atoms, 36 k-points, 270-point k-mesh for the density of states): 3.1 min on 16 vCPUs (AMD EPYC)."]}}